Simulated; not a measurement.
{"formula": "Na2Be2F7", "space_group": "C2/m", "property": "relaxed structure and formation energy", "method": {"name": "r²SCAN", "program": "dft", "known_error": "On oxides and halides in our tests, it missed measured formation enthalpies by 0.07 eV per atom and volumes by 1% on average. Its competing phases and elements may have used any of our builds. Put on one zero, their energies agreed within 0.13 meV per atom in nine of ten, but about one magnetic run in fifty ended in another state."}, "notes": ["A learned potential took the relaxation's first steps, and DFT finished it. No distortion of lower symmetry was looked for, except any that an order of spins or orbitals brings, so the crystal may be unstable against one.", "The hull is built from a list of measured and predicted phases of these elements, in the same method. Most of those were relaxed by a learned potential and then loosely by DFT, which in a few left the potential's cell as it was.", "A label such as F1 counts that element's sites, in the structure's order.", "The formation energy is relative to bcc Na, hcp Be and F₂ molecules.", "Our list of phases has no other structure of this formula, so none was compared.", "Where the moments lie on non-metals, the gap in r²SCAN can be far narrower than a hybrid functional's.", "r²SCAN can choose the wrong magnetic order, or give one to a crystal that really has none."], "caution": "Some of these results are doubtful; see the notes after them.", "values": {"formation_energy_eV_per_atom": -2.969, "energy_above_hull_meV_per_atom": 63, "cohesive_energy_eV_per_atom": 4.41, "band_gap_eV": 1.03, "gap_is_direct": false, "least_direct_gap_eV": 1.1, "density_g_per_cm3": 2.31, "volume_Å3_per_atom": 12.85, "magnetic_order": "ferromagnetic", "kind_of_order_is_decided_in_this_method": false, "net_moment_μB_per_formula_unit": 1.0, "dimensions_of_bonding": 3, "is_polar": false, "nearest_neighbours_Å": {"Be–F": 1.5, "Na–F": 2.22}, "neighbours": {"Na": "6 F (2 at 2.22, 2 at 2.23 and 2 at 2.58 Å)", "Be": "4 F (2 at 1.50, 1 at 1.56 and 1 at 1.68 Å) [BeF₄ tetrahedron, uneven bonds, angles 103 to 117°]", "F1": "2 Be at 1.56 Å (180° apart)", "F2": "1 Be at 1.68 Å and 2 Na at 2.58 Å", "F3": "1 Be at 1.50 Å and 2 Na at 2.22 and 2.23 Å"}, "shortest_distances_of_other_pairs_Å": {"Be–Be": 3.11, "Na–Be": 3.31, "Na–Na": 3.41}, "lowest_mixture_of_other_formulas": [{"formula": "NaBeF3", "space_group": "C2/c", "share_of_atoms": 0.909, "formation_energy_eV_per_atom": -3.33, "structure_is_by_analogy": true}, {"formula": "F2", "space_group": "C2/c", "share_of_atoms": 0.091, "formation_energy_eV_per_atom": -0.048, "structure_is_from": "the Materials Project"}], "energy_above_that_mixture_meV_per_atom": 63}, "structure": {"cell": {"a": 6.542, "b": 9.635, "c": 4.531, "beta": 98.3}, "sites": [["Na", "4g", 0, 0.2995, 0], ["Be", "4i", 0.1972, 0, 0.3448], ["F", "2c", 0, 0, 0.5], ["F", "4i", 0.3911, 0, 0.6319], ["F", "8j", 0.2186, 0.1328, 0.1797]], "relaxed_in": "r²SCAN", "before_relaxation": {"source": "a calculated one from the Alexandria database", "space_group": "C2/m", "cell": {"a": 6.967, "b": 8.726, "c": 4.792, "beta": 100.04}, "sites": [["Na", "4g", 0, 0.3049, 0], ["Be", "4i", 0.2128, 0, 0.4244], ["F", "2c", 0, 0, 0.5], ["F", "4i", 0.3576, 0, 0.7066], ["F", "8j", 0.2356, 0.1433, 0.2405]]}}, "notes_on_the_results": {"notes": ["Another state ties with parallel spins, which are shown by convention.", "The lowest orders that were compared lie within 1 meV per magnetic atom of each other, so in this method the crystal would order only below about 10 K, if at all, unless other pairs of spins couple more strongly.", "The crystal's relaxation moved far from the starting structure.", "Through its 6 F, Na shares edges with 3 Na, and corners with 6 Be. Through its 4 F, Be shares corners with 6 Na and 1 Be (Be–F–Be 180°).", "The magnetic order is undecided, since the lowest states are too close to rank with confidence.", "The gap depends on the order: in r²SCAN and on the same k-points, another state, with opposed spins and no net moment, has a gap that is 0.11 eV wider.", "The band gap is indirect, from the zone-boundary point k = (0, 0, 0.5) to a point near k = (0.49, 0.02, −0.09). Both edges of the gap belong to the minority spin. The least direct gap within one spin lies at a point near k = (0.44, 0, −0.51). Here k is in the reciprocal axes of the conventional cell."]}, "run_times": {"relaxation_and_ground_state": ["The learned potential PET-MAD, first guess at the structure, which DFT may not use (11 atoms): 17 s on 4 vCPUs (AMD EPYC).", "r²SCAN single point, 15 runs: from 4 s (11 atoms, 40 k-points, light settings) to 29 s (11 atoms, 144 k-points, spin-polarised, light settings) on 4 vCPUs (Intel Xeon), summing to 2.9 min.", "r²SCAN single point, 9 runs (spin-polarised): from 5 s (22 atoms, 24 k-points, light settings) to 48 s (22 atoms, 144 k-points) on 16 vCPUs (Intel Xeon), summing to 2.0 min.", "r²SCAN relaxation, 2 runs (11 atoms, spin-polarised): 13 s (75 k-points, 2 steps) and 46 s (288 k-points, 14 steps) on 16 vCPUs (Intel Xeon).", "r²SCAN single point (11 atoms, 40 k-points, spin-polarised, light settings): 24 s on 4 vCPUs (Intel Xeon).", "r²SCAN single point with band energies, 3 runs (11 atoms, 288 k-points, spin-polarised): from 11 s (bands at 59 k-points) to 15 s (bands at 165 k-points) on 16 vCPUs (Intel Xeon), summing to 38 s.", "Together these used 72 vCPU-minutes."]}}